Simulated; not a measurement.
{"material": "amorphous SiO₂/largely crystalline HfO₂ with an oxide layer of 75% Mg and 25% Sr", "family": "dipole layers between amorphous silica and largely crystalline hafnia", "design": {"dopant": "Sr", "codopant": "Mg", "share": 75}, "added_cations_1e14_per_cm2": {"Mg": 5.44, "Sr": 1.81}, "method": "Learned potentials made this structure. NEP89 quenched the two films, and PET-MAD relaxed them, and then, with every mass set to 25 u, melted the middle of the stack at 5000 K, held it at 3200 K for 4.5 ps, cooled it to 1400 K in 9 ps and then to 100 K, and relaxed it. r²SCAN at 500 eV (PAW, Γ point, dipole correction) then relaxed it for up to 12 steps, towards 0.12 eV/Å. Atoms tagged 0 stayed where the potentials put them, and those tagged 2 moved as one body. The undoped stacks' and crystalline oxides' values were calculated beforehand in the DFT code, with the same PAW files. A threshold shift is the vacuum step of a blank, which is the same stack with a layer of HfO₂, less this stack's.", "check_against_measurements": "This method missed its check: for six elements, differences between mean shifts were 0.32 V off, where 0.25 was allowed and predicting no change gives 0.44. That supports a large change's direction, and not its size. The other quantities are unchecked. Measured with Sr alone, in other stacks: the most negative of five caps of unknown dose (Kirsch et al., Applied Physics Letters, 2008), whose shifts were 0.25 to 0.6 V in size (Sivasubramani et al., VLSI Symposium 2007).", "limits": "There is no silicon channel, gate metal or fixed charge, and the layer was put at the interface by hand. The potentials have no explicit long-range electrostatics. PET-MAD's energies favour large dipoles more than r²SCAN's do, so it probably exaggerates differences between layers. The slab's free faces can set its gap. The melt's height is fixed by an assumed volume for each oxide, which the added thickness mostly repeats.", "note": "This is one small glass. Its step scatters from glass to glass by 0.6 to 1.2 V, depending on the layer, so only the mean of many is a prediction. A state's shares are as the DFT code divides it among the atoms, and another division would give other shares.", "zero_of_the_shifts": "The blank only adds HfO₂ to HfO₂, which should shift nothing, yet its vacuum step lies 0.26 ± 0.05 V from that of the stack with no layer, for an unknown cause. So the zero of these shifts is unsure by about that much, and those from the blank were mostly more negative than the measured ones.", "threshold_shift_of_all_cells_V": {"mean": -0.595, "standard_error": 0.08, "cells": 128, "mean_from_the_stack_with_no_layer": -0.33}, "r2SCAN": {"vacuum_step_hafnia_less_silica_eV": -1.147, "slab_gap_eV": 4.187, "highest_filled_state_shares": {"O": 0.96, "Si": 0.0, "Hf": 0.03, "Sr": 0.0, "Mg": 0.0}, "lowest_empty_state_shares": {"O": 0.39, "Si": 0.0, "Hf": 0.59, "Sr": 0.0, "Mg": 0.03}, "threshold_shift_V": -0.249, "largest_force_left_eV_per_angstrom": 0.087, "dopants": {"Mg": {"effective_coordination_number": 4.07, "oxygen_bond_angstrom": 2.042, "share_of_its_oxygens_on_Si": 0.74, "share_of_its_oxygens_on_Hf": 0.47}, "Sr": {"effective_coordination_number": 6.07, "oxygen_bond_angstrom": 2.634, "share_of_its_oxygens_on_Si": 0.4, "share_of_its_oxygens_on_Hf": 0.6}}, "Si_O_Si_bridges": 38, "oxygens_on_one_Si": 20, "O_O_bonds": 0}, "structure_from_the_learned_potentials": {"cell_angstrom": [10.5, 10.5, 28.0], "elements": "O O Si O Si O O O O O Si Si O O O O O O O Si O O Si O O O O O Si O O O O Si O Si O Si O O Si O O O Si O O O Si O Si Si Si Si Si O O O O O O O O O Si Si Si Si O Si O Si O O O Hf O O O O O O O Hf Hf O O O O O Hf Hf O O O O O O Hf Hf O O Hf O Hf O O Hf Hf O Hf Hf O O Hf O Hf O O Hf O O O O O O Hf O Hf O O Hf O O O Hf O Hf Hf O O Hf Hf O Sr Mg O O Mg O Mg Mg Mg O Mg O O Sr O O", "tags": "1110110010000111110001001100101010111010100110110100000000110000011111112122121211122221112122111121111112211221122212222121222211221112112221121111111111111111", "positions_angstrom": [[1.904, 3.027, 12.729], [10.137, 4.504, 9.221], [2.133, 0.642, 9.244], [2.556, 7.418, 8.491], [3.059, 1.835, 12.783], [9.016, 7.115, 13.255], [2.048, 0.667, 7.664], [3.734, 3.728, 5.731], [1.516, 9.611, 9.684], [0.396, 8.59, 7.447], [4.088, 7.032, 8.141], [5.14, 9.681, 6.612], [4.251, 5.845, 7.054], [4.052, 2.358, 11.54], [3.884, 1.909, 14.133], [7.798, 4.426, 12.243], [0.312, 7.269, 9.747], [0.235, 5.504, 18.868], [7.866, 5.01, 7.342], [4.957, 4.532, 6.415], [5.914, 10.472, 7.814], [8.143, 0.019, 9.219], [1.022, 4.642, 8.305], [4.654, 8.32, 7.351], [6.248, 1.655, 10.107], [4.145, 7.863, 11.632], [7.579, 8.41, 7.642], [7.849, 2.363, 8.081], [7.594, 7.829, 13.643], [9.134, 9.117, 5.57], [7.461, 1.369, 15.612], [1.551, 3.405, 7.393], [6.992, 4.317, 9.712], [1.189, 8.236, 8.795], [6.252, 8.738, 9.87], [10.146, 5.874, 10.231], [6.9, 8.941, 12.642], [7.139, 3.821, 8.161], [0.297, 5.217, 11.549], [9.204, 5.132, 5.199], [0.924, 6.595, 17.778], [6.347, 9.361, 5.537], [3.873, 10.435, 5.939], [2.11, 4.928, 9.419], [5.945, 10.229, 12.958], [7.524, 7.031, 5.456], [6.286, 6.401, 11.418], [1.177, 1.571, 10.15], [2.306, 0.413, 6.081], [3.718, 0.737, 9.55], [7.704, 5.474, 5.793], [7.001, 9.549, 8.637], [0.225, 5.644, 5.586], [2.143, 3.384, 5.851], [7.676, 8.526, 6.017], [5.615, 3.677, 7.632], [6.231, 4.824, 5.387], [2.024, 1.841, 5.347], [4.821, 6.609, 9.482], [8.805, 2.106, 10.684], [0.423, 7.21, 5.13], [0.58, 5.734, 7.18], [1.295, 9.807, 5.415], [1.266, 4.502, 5.022], [0.193, 8.676, 5.855], [5.41, 7.578, 10.681], [7.376, 5.291, 10.955], [7.805, 1.579, 9.545], [8.6, 6.231, 10.438], [4.802, 1.205, 10.655], [5.013, 10.428, 11.635], [0.75, 3.309, 13.911], [9.198, 6.909, 21.144], [3.497, 5.362, 14.203], [7.449, 9.662, 22.917], [5.701, 8.373, 22.537], [6.323, 9.324, 16.571], [2.203, 4.389, 20.954], [2.406, 0.362, 12.504], [3.953, 1.979, 22.976], [9.408, 1.136, 17.427], [4.247, 3.245, 18.521], [8.264, 8.811, 14.761], [9.205, 3.13, 22.542], [0.45, 0.545, 21.443], [5.707, 4.381, 20.957], [0.454, 1.979, 22.971], [7.424, 5.776, 19.337], [2.38, 10.366, 16.924], [5.656, 5.996, 17.172], [9.199, 8.374, 22.536], [8.225, 10.195, 16.193], [3.946, 9.663, 22.912], [7.45, 7.221, 22.964], [3.96, 0.561, 19.383], [0.375, 6.988, 16.288], [1.333, 7.923, 18.58], [7.257, 0.515, 19.314], [7.45, 5.79, 21.437], [5.679, 2.037, 15.06], [4.979, 1.116, 16.747], [1.417, 2.726, 17.966], [5.537, 1.614, 18.595], [0.971, 2.315, 15.132], [2.056, 6.409, 15.104], [3.948, 7.223, 22.963], [3.95, 4.418, 22.909], [0.84, 1.214, 16.75], [2.463, 9.57, 18.817], [0.446, 9.664, 22.908], [3.949, 5.792, 21.437], [9.189, 10.43, 18.976], [1.673, 7.922, 13.792], [7.455, 1.977, 22.978], [3.951, 0.545, 21.449], [0.452, 4.42, 22.905], [2.461, 4.185, 18.739], [5.704, 9.632, 20.959], [2.201, 6.911, 21.139], [5.705, 3.127, 22.544], [2.203, 1.659, 21.155], [10.295, 10.154, 15.558], [5.7, 6.905, 21.147], [4.114, 8.713, 18.104], [2.198, 9.635, 20.953], [9.203, 4.384, 20.954], [2.204, 3.131, 22.54], [5.704, 1.656, 21.162], [4.398, 9.421, 16.26], [0.661, 0.246, 19.269], [9.201, 1.66, 21.158], [7.452, 0.542, 21.45], [2.194, 5.598, 17.233], [9.893, 3.055, 13.045], [8.65, 8.995, 17.873], [2.2, 8.375, 22.533], [10.08, 9.818, 12.612], [5.186, 5.842, 15.252], [0.45, 5.794, 21.432], [7.455, 4.418, 22.912], [9.195, 9.634, 20.957], [5.706, 4.8, 18.739], [10.304, 8.756, 14.121], [0.451, 7.224, 22.959], [3.005, 5.343, 11.555], [8.857, 4.476, 18.998], [5.825, 3.944, 15.208], [3.927, 5.618, 19.399], [8.074, 2.454, 12.508], [6.619, 1.202, 13.197], [3.308, 9.073, 12.929], [9.51, 5.211, 13.071], [0.759, 0.079, 11.43], [0.705, 4.901, 14.298], [0.077, 3.125, 10.889], [6.91, 3.185, 18.509], [6.517, 6.817, 14.227], [6.394, 8.143, 18.72], [4.866, 9.819, 14.129], [3.772, 7.572, 15.565]]}, "structure_after_r2SCAN": {"cell_angstrom": [10.5, 10.5, 28.0], "elements": "O O Si O Si O O O O O Si Si O O O O O O O Si O O Si O O O O O Si O O O O Si O Si O Si O O Si O O O Si O O O Si O Si Si Si Si Si O O O O O O O O O Si Si Si Si O Si O Si O O O Hf O O O O O O O Hf Hf O O O O O Hf Hf O O O O O O Hf Hf O O Hf O Hf O O Hf Hf O Hf Hf O O Hf O Hf O O Hf O O O O O O Hf O Hf O O Hf O O O Hf O Hf Hf O O Hf Hf O Sr Mg O O Mg O Mg Mg Mg O Mg O O Sr O O", "tags": "1110110010000111110001001100101010111010100110110100000000110000011111112122121211122221112122111121111112211221122212222121222211221112112221121111111111111111", "positions_angstrom": [[2.099, 3.1, 12.78], [10.144, 4.508, 9.22], [2.172, 0.631, 9.245], [2.556, 7.418, 8.491], [3.236, 1.895, 12.837], [9.236, 7.2, 13.272], [2.048, 0.667, 7.664], [3.734, 3.728, 5.731], [1.545, 9.61, 9.682], [0.396, 8.59, 7.447], [4.088, 7.032, 8.141], [5.14, 9.681, 6.612], [4.251, 5.845, 7.054], [4.167, 2.366, 11.537], [4.106, 1.998, 14.16], [7.923, 4.446, 12.241], [0.319, 7.288, 9.754], [0.511, 5.678, 18.911], [7.866, 5.01, 7.342], [4.957, 4.532, 6.415], [5.914, 10.472, 7.814], [8.156, 0.014, 9.209], [1.022, 4.642, 8.305], [4.654, 8.32, 7.351], [6.282, 1.652, 10.068], [4.222, 7.871, 11.655], [7.579, 8.41, 7.642], [7.849, 2.363, 8.081], [7.84, 7.946, 13.668], [9.134, 9.117, 5.57], [7.746, 1.481, 15.482], [1.551, 3.405, 7.393], [7.018, 4.322, 9.717], [1.189, 8.236, 8.795], [6.288, 8.723, 9.875], [10.177, 5.883, 10.228], [7.131, 9.048, 12.674], [7.139, 3.821, 8.161], [0.357, 5.23, 11.529], [9.204, 5.132, 5.199], [1.184, 6.746, 17.794], [6.347, 9.361, 5.537], [3.873, 10.435, 5.939], [2.112, 4.933, 9.414], [6.112, 10.294, 12.954], [7.524, 7.031, 5.456], [6.314, 6.372, 11.409], [1.256, 1.579, 10.176], [2.306, 0.413, 6.081], [3.754, 0.692, 9.581], [7.704, 5.474, 5.793], [7.001, 9.549, 8.637], [0.225, 5.644, 5.586], [2.143, 3.384, 5.851], [7.676, 8.526, 6.017], [5.615, 3.677, 7.632], [6.231, 4.824, 5.387], [2.024, 1.841, 5.347], [4.824, 6.612, 9.481], [8.856, 2.116, 10.672], [0.423, 7.21, 5.13], [0.58, 5.734, 7.18], [1.295, 9.807, 5.415], [1.266, 4.502, 5.022], [0.193, 8.676, 5.855], [5.453, 7.558, 10.676], [7.435, 5.287, 10.959], [7.842, 1.577, 9.544], [8.634, 6.249, 10.436], [4.864, 1.185, 10.656], [5.14, 10.428, 11.649], [0.927, 3.403, 13.927], [9.464, 7.083, 21.172], [3.72, 5.433, 14.244], [7.714, 9.836, 22.945], [5.967, 8.547, 22.565], [6.573, 9.491, 16.59], [2.469, 4.563, 20.982], [2.576, 0.422, 12.587], [4.218, 2.153, 23.004], [9.639, 1.286, 17.432], [4.5, 3.398, 18.564], [8.506, 8.889, 14.821], [9.471, 3.304, 22.57], [0.716, 0.719, 21.471], [5.972, 4.555, 20.985], [0.72, 2.153, 22.998], [7.677, 5.951, 19.362], [2.668, 10.53, 16.946], [5.915, 6.084, 17.157], [9.465, 8.548, 22.564], [8.48, 10.339, 16.195], [4.212, 9.837, 22.939], [7.716, 7.396, 22.992], [4.225, 0.718, 19.41], [0.618, 7.115, 16.305], [1.616, 8.08, 18.573], [7.521, 0.682, 19.34], [7.716, 5.964, 21.465], [5.922, 2.149, 15.046], [5.27, 1.27, 16.763], [1.681, 2.894, 17.982], [5.795, 1.77, 18.618], [1.156, 2.442, 15.178], [2.313, 6.502, 15.13], [4.213, 7.398, 22.991], [4.216, 4.593, 22.937], [1.089, 1.347, 16.799], [2.737, 9.734, 18.843], [0.712, 9.838, 22.936], [4.215, 5.966, 21.465], [9.443, 10.588, 18.995], [1.906, 7.999, 13.819], [7.72, 2.151, 23.006], [4.217, 0.719, 21.477], [0.718, 4.594, 22.933], [2.724, 4.347, 18.777], [5.97, 9.806, 20.987], [2.467, 7.086, 21.167], [5.971, 3.301, 22.572], [2.469, 1.833, 21.183], [10.567, 10.245, 15.612], [5.966, 7.08, 21.175], [4.38, 8.862, 18.131], [2.464, 9.809, 20.981], [9.468, 4.558, 20.982], [2.469, 3.305, 22.568], [5.969, 1.83, 21.19], [4.642, 9.546, 16.284], [0.928, 0.406, 19.264], [9.467, 1.834, 21.186], [7.718, 0.716, 21.478], [2.45, 5.742, 17.255], [10.07, 3.112, 13.062], [8.904, 9.152, 17.907], [2.465, 8.55, 22.561], [10.268, 9.884, 12.709], [5.432, 5.942, 15.245], [0.715, 5.968, 21.46], [7.721, 4.592, 22.94], [9.46, 9.809, 20.985], [5.965, 4.948, 18.767], [10.546, 8.817, 14.203], [0.717, 7.398, 22.987], [3.059, 5.372, 11.55], [9.126, 4.663, 19.016], [6.097, 4.054, 15.159], [4.193, 5.788, 19.418], [8.244, 2.487, 12.542], [6.749, 1.281, 13.159], [3.491, 9.117, 12.974], [9.639, 5.274, 13.091], [0.942, 0.111, 11.508], [0.901, 5.001, 14.284], [0.131, 3.142, 10.869], [7.165, 3.338, 18.539], [6.757, 6.925, 14.228], [6.658, 8.293, 18.738], [5.062, 9.882, 14.147], [4.019, 7.671, 15.593]]}, "run_times": ["melt and quench of 2 cells with the learned potential PET-MAD, 64 runs (160 atoms): 2,382 to 5,599 s each on 4 vCPUs (AMD EPYC, Intel Xeon).", "r²SCAN relaxation, 128 runs (160 atoms): 110 to 929 s each on 16 vCPUs (AMD EPYC, Intel Xeon).", "HSE06 single point, 4 runs (160 atoms): 426 to 671 s each on 16 vCPUs (AMD EPYC)."]}